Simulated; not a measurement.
{"series": "Crystals in Cmcm with 2+2 Ge, 2 Ni and 2 X in the primitive cell: Hall coefficients", "what_changes": "the element X, and at times its site or the structure's type", "about": "These values are gathered from the members' own records, and the series may have further members that aren't given here. A pair of members is compared in the methods that have both. The methods disagree on it if two put it in opposite orders, each by more than any stated margin, and it's otherwise too close to tell if one is within that margin. Signs are counted likewise. A percentage is null where the mean size is within the margin. Agreement between methods doesn't show that they're right.", "quantities": [{"quantity": "the mean weak-field Hall coefficient at 295 K, for equal mean free paths, in 1e-10 m³/C", "methods_and_checks": ["Plane-wave PAW DFT, on perfect crystals at zero pressure, some of which may really be disordered, or stable only at another pressure or temperature. The main method is r²SCAN. Every method takes the main one's 0 K lattice. The transport is semiclassical, and the scattering isn't calculated: all states are assumed to have equal paths. The mean is a third of the Hall tensor's trace, and is negative for electrons. Our Hall coefficients missed their lab check, which was fixed beforehand for equal paths. In 15 nonmagnetic compounds at room temperature, two of them silicides and none an aluminide, the main method's differed from the measured ones by a median 59%, with one sign wrong, and 5 of 14 elements' signs were wrong too. For equal times the compounds' differed by 57%, with no sign wrong. With the phonons' own scattering they differed by 39%, with no sign wrong, in the 14 that gave a value. Most of the measurements are of films or were read off figures, and three doubtful ones were left out. Other studies of three of our worst misses, which we looked for only afterwards, differ from those used by up to tenfold and lie nearer to ours, so these figures may overstate our errors up to twofold."], "members": [{"member": "CaNiGe2 (Cmcm)", "note": "In HSE06 the program warned of a possible lower state, with a gap or unpaired spins, though true metals can get that warning too. None was searched for. For a field along at least one axis, the Hall coefficient's sign depends on the scattering.", "r²SCAN": 1.23, "PBEsol": 1.39, "LAK": 1.48, "HSE06": 1.6, "r²SCAN with spin–orbit coupling": 1.27}, {"member": "SrNiGe2 (Cmcm)", "note": "In HSE06 the program warned of a possible lower state, with a gap or unpaired spins, though true metals can get that warning too. None was searched for. For a field along at least one axis, the Hall coefficient's sign depends on the scattering. In r²SCAN its ρλ differs 2.4-fold between directions, so a polycrystal's Hall coefficient can lie far from this mean.", "r²SCAN": 0.92, "PBEsol": 1.22, "LAK": 0.661, "HSE06": 1.17, "r²SCAN with spin–orbit coupling": 0.973}, {"member": "YNiGe2 (Cmcm)", "note": "In HSE06 the program warned of a possible lower state, with a gap or unpaired spins, though true metals can get that warning too. None was searched for. For a field along at least one axis, the Hall coefficient's sign depends on the scattering.", "r²SCAN": 2.43, "PBEsol": 2.48, "LAK": 2.43, "HSE06": 2.45, "r²SCAN with spin–orbit coupling": 2.43}], "agreement": {"margin": 0.05, "all methods": {"on_each_member's_sign": {"agree": 3, "disagree": 0}, "on_each_pair's_order": {"agree": 3, "disagree": 0}}, "PBEsol against r²SCAN": {"on_each_member's_sign": {"agree": 3, "disagree": 0}, "on_each_pair's_order": {"agree": 3, "disagree": 0}, "mean_difference": 0.17, "mean_absolute_difference_as_percent_of_the_mean_size": 11.1, "mean_absolute_difference_in_changes_between_members_as_percent_of_their_mean_size": 16.6}, "LAK against r²SCAN": {"on_each_member's_sign": {"agree": 3, "disagree": 0}, "on_each_pair's_order": {"agree": 3, "disagree": 0}, "mean_difference": -0.003, "mean_absolute_difference_as_percent_of_the_mean_size": 11.1, "mean_absolute_difference_in_changes_between_members_as_percent_of_their_mean_size": 33.7}, "HSE06 against r²SCAN": {"on_each_member's_sign": {"agree": 3, "disagree": 0}, "on_each_pair's_order": {"agree": 3, "disagree": 0}, "mean_difference": 0.213, "mean_absolute_difference_as_percent_of_the_mean_size": 14.0, "mean_absolute_difference_in_changes_between_members_as_percent_of_their_mean_size": 23.2}, "r²SCAN with spin–orbit coupling against r²SCAN": {"on_each_member's_sign": {"agree": 3, "disagree": 0}, "on_each_pair's_order": {"agree": 3, "disagree": 0}, "mean_difference": 0.031, "mean_absolute_difference_as_percent_of_the_mean_size": 2.0, "mean_absolute_difference_in_changes_between_members_as_percent_of_their_mean_size": 3.5}}}, {"quantity": "the mean weak-field Hall coefficient at 295 K, for equal relaxation times, in 1e-10 m³/C", "methods_and_checks": ["Plane-wave PAW DFT, on perfect crystals at zero pressure, some of which may really be disordered, or stable only at another pressure or temperature. The main method is r²SCAN. Every method takes the main one's 0 K lattice. The transport is semiclassical, and the scattering isn't calculated: all states are assumed to have equal times. The mean is a third of the Hall tensor's trace, and is negative for electrons. Our Hall coefficients missed their lab check, which was fixed beforehand for equal paths. In 15 nonmagnetic compounds at room temperature, two of them silicides and none an aluminide, the main method's differed from the measured ones by a median 59%, with one sign wrong, and 5 of 14 elements' signs were wrong too. For equal times the compounds' differed by 57%, with no sign wrong. With the phonons' own scattering they differed by 39%, with no sign wrong, in the 14 that gave a value. Most of the measurements are of films or were read off figures, and three doubtful ones were left out. Other studies of three of our worst misses, which we looked for only afterwards, differ from those used by up to tenfold and lie nearer to ours, so these figures may overstate our errors up to twofold."], "members": [{"member": "CaNiGe2 (Cmcm)", "note": "In HSE06 the program warned of a possible lower state, with a gap or unpaired spins, though true metals can get that warning too. None was searched for. For a field along at least one axis, the Hall coefficient's sign depends on the scattering.", "r²SCAN": 1.33, "PBEsol": 1.42, "LAK": 1.18, "HSE06": 1.36, "r²SCAN with spin–orbit coupling": 1.35}, {"member": "SrNiGe2 (Cmcm)", "note": "In HSE06 the program warned of a possible lower state, with a gap or unpaired spins, though true metals can get that warning too. None was searched for. For a field along at least one axis, the Hall coefficient's sign depends on the scattering. In r²SCAN its ρλ differs 2.4-fold between directions, so a polycrystal's Hall coefficient can lie far from this mean.", "r²SCAN": 1.36, "PBEsol": 1.71, "LAK": 1.26, "HSE06": 1.57, "r²SCAN with spin–orbit coupling": 1.4}, {"member": "YNiGe2 (Cmcm)", "note": "In HSE06 the program warned of a possible lower state, with a gap or unpaired spins, though true metals can get that warning too. None was searched for. For a field along at least one axis, the Hall coefficient's sign depends on the scattering.", "r²SCAN": 2.12, "PBEsol": 2.06, "LAK": 2.04, "HSE06": 1.85, "r²SCAN with spin–orbit coupling": 2.13}], "agreement": {"margin": 0.05, "all methods": {"on_each_member's_sign": {"agree": 3, "disagree": 0}, "on_each_pair's_order": {"agree": 2, "disagree": 0, "too_close_to_tell": 1}}, "PBEsol against r²SCAN": {"on_each_member's_sign": {"agree": 3, "disagree": 0}, "on_each_pair's_order": {"agree": 2, "disagree": 0, "too_close_to_tell": 1}, "mean_difference": 0.127, "mean_absolute_difference_as_percent_of_the_mean_size": 10.4, "mean_absolute_difference_in_changes_between_members_as_percent_of_their_mean_size": 51.9}, "LAK against r²SCAN": {"on_each_member's_sign": {"agree": 3, "disagree": 0}, "on_each_pair's_order": {"agree": 2, "disagree": 0, "too_close_to_tell": 1}, "mean_difference": -0.11, "mean_absolute_difference_as_percent_of_the_mean_size": 6.9, "mean_absolute_difference_in_changes_between_members_as_percent_of_their_mean_size": 8.9}, "HSE06 against r²SCAN": {"on_each_member's_sign": {"agree": 3, "disagree": 0}, "on_each_pair's_order": {"agree": 2, "disagree": 0, "too_close_to_tell": 1}, "mean_difference": -0.01, "mean_absolute_difference_as_percent_of_the_mean_size": 10.6, "mean_absolute_difference_in_changes_between_members_as_percent_of_their_mean_size": 60.8}, "r²SCAN with spin–orbit coupling against r²SCAN": {"on_each_member's_sign": {"agree": 3, "disagree": 0}, "on_each_pair's_order": {"agree": 2, "disagree": 0, "too_close_to_tell": 1}, "mean_difference": 0.0233, "mean_absolute_difference_as_percent_of_the_mean_size": 1.5, "mean_absolute_difference_in_changes_between_members_as_percent_of_their_mean_size": 3.8}}}, {"quantity": "the transverse magnetoresistance at 295 K, in 10 T and for a path of 10 nm, in %", "methods_and_checks": ["Plane-wave PAW DFT, on perfect crystals at zero pressure, some of which may really be disordered, or stable only at another pressure or temperature. The main method is r²SCAN. Every method takes the main one's 0 K lattice. The transport is semiclassical, and the scattering isn't calculated: all states are assumed to have equal paths. It's a mean over three axes at right angles, and has no lab check."], "members": [{"member": "CaNiGe2 (Cmcm)", "note": "In HSE06 the program warned of a possible lower state, with a gap or unpaired spins, though true metals can get that warning too. None was searched for.", "r²SCAN": 2.1, "PBEsol": 2.2, "LAK": 1.9, "HSE06": 1.8, "r²SCAN with spin–orbit coupling": 2.0}, {"member": "SrNiGe2 (Cmcm)", "note": "In HSE06 the program warned of a possible lower state, with a gap or unpaired spins, though true metals can get that warning too. None was searched for.", "r²SCAN": 1.9, "PBEsol": 2.0, "LAK": 1.8, "HSE06": 1.6, "r²SCAN with spin–orbit coupling": 1.8}, {"member": "YNiGe2 (Cmcm)", "note": "In HSE06 the program warned of a possible lower state, with a gap or unpaired spins, though true metals can get that warning too. None was searched for.", "r²SCAN": 2.2, "PBEsol": 2.4, "LAK": 2.2, "HSE06": 2.1, "r²SCAN with spin–orbit coupling": 2.1}], "agreement": {"margin": 0.01, "all methods": {"on_each_member's_sign": {"agree": 3, "disagree": 0}, "on_each_pair's_order": {"agree": 3, "disagree": 0}}, "PBEsol against r²SCAN": {"on_each_member's_sign": {"agree": 3, "disagree": 0}, "on_each_pair's_order": {"agree": 3, "disagree": 0}, "mean_difference": 0.133, "mean_absolute_difference_as_percent_of_the_mean_size": 6.5, "mean_absolute_difference_in_changes_between_members_as_percent_of_their_mean_size": 33.3}, "LAK against r²SCAN": {"on_each_member's_sign": {"agree": 3, "disagree": 0}, "on_each_pair's_order": {"agree": 3, "disagree": 0}, "mean_difference": -0.1, "mean_absolute_difference_as_percent_of_the_mean_size": 4.8, "mean_absolute_difference_in_changes_between_members_as_percent_of_their_mean_size": 66.7}, "HSE06 against r²SCAN": {"on_each_member's_sign": {"agree": 3, "disagree": 0}, "on_each_pair's_order": {"agree": 3, "disagree": 0}, "mean_difference": -0.233, "mean_absolute_difference_as_percent_of_the_mean_size": 11.3, "mean_absolute_difference_in_changes_between_members_as_percent_of_their_mean_size": 66.7}, "r²SCAN with spin–orbit coupling against r²SCAN": {"on_each_member's_sign": {"agree": 3, "disagree": 0}, "on_each_pair's_order": {"agree": 3, "disagree": 0}, "mean_difference": -0.1, "mean_absolute_difference_as_percent_of_the_mean_size": 4.8, "mean_absolute_difference_in_changes_between_members_as_percent_of_their_mean_size": 0.0}}}]}